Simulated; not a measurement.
{"formula": "C24H38N6O4P2PdS4", "space_group": "P-1", "property": "orbital make-up of the electronic states", "method": {"name": "r²SCAN+rVV10, with Löwdin's projections of the states", "program": "our DFT code", "known_error": "In our tests on 61 crystals, our DFT code and VASP agreed within 0.05 eV on a centre and 1 point on a share nine times in ten, but another choice of orbitals often changes a share by 10 to 60% of itself, and typically moves a centre by 0.1 eV, or by 0.3 for an early metal's d and 0.7 for a metal's p."}, "notes": ["Our DFT code projects the states on free atoms' orbitals, made orthogonal by Löwdin's method, and our own script averages over energy, so counts and shares are approximate.", "A shell's centre is the mean energy of the middle 80% of its filled states, over all its element's atoms, and its marks are the means around their 10% and 90% points. Its count includes its share of the bonds, so a formally empty shell has one too.", "Energies are from the valence-band top, and states are counted down to −12 eV. A shell may have gaps between its marks, so its centre is a mean and needn't be a level. Weight in a distant band can pull a mark far out, and the centre too.", "The shares of the highest filled and the lowest empty state are means over any states that are degenerate with them. Those within 0.3 eV can differ, since a flatter band nearby can outweigh that state.", "The rest of the states lies in shells that aren't named, such as most elements' outer s, or in no orbital, as between the atoms. Most metals' empty p shells aren't projected on, so their neighbours' counts and shares take in part of that weight.", "The remaining notes are on the crystal's structure and ground state.", "In a crystal of molecules, the gap in r²SCAN+rVV10 was typically 35 to 45% narrower than by G₀W₀ in our tests."], "caution": "Some of these results are doubtful; see the notes after them.", "values": {"filled_shells": {"N 2p": {"electrons_per_atom": 3.8, "centre_eV": -4.69, "lower_mark_eV": -10.3, "upper_mark_eV": -1.0}, "H 1s": {"electrons_per_atom": 0.7, "centre_eV": -5.36, "lower_mark_eV": -9.7, "upper_mark_eV": -3.1}, "Pd 4d": {"electrons_per_atom": 9.0, "centre_eV": -2.05, "lower_mark_eV": -4.6, "upper_mark_eV": -0.4}, "C 2p": {"electrons_per_atom": 2.8, "centre_eV": -5.2, "lower_mark_eV": -9.2, "upper_mark_eV": -2.2}, "P 3p": {"electrons_per_atom": 1.4, "centre_eV": -6.97, "lower_mark_eV": -10.9, "upper_mark_eV": -2.5}, "O 2p": {"electrons_per_atom": 4.6, "centre_eV": -4.98, "lower_mark_eV": -9.7, "upper_mark_eV": -2.3}, "S 3p": {"electrons_per_atom": 4.4, "centre_eV": -2.34, "lower_mark_eV": -6.0, "upper_mark_eV": -0.4}}, "shares_within_0.3_eV_of_the_valence_band_top_percent": {"S 3p": 49, "Pd 4d": 26, "N 2p": 12, "C 2p": 10, "O 2p": 1, "P 3p": 1, "the rest": 2}, "shares_within_0.3_eV_of_the_conduction_band_bottom_percent": {"S 3p": 49, "Pd 4d": 33, "C 2p": 3, "P 3p": 2, "O 2p": 1, "N 2p": 1, "H 1s": 1, "the rest": 10}, "shares_of_the_highest_filled_state_percent": {"S 3p": 47, "Pd 4d": 26, "N 2p": 13, "C 2p": 12, "the rest": 2}, "shares_of_the_lowest_empty_state_percent": {"S 3p": 48, "Pd 4d": 34, "C 2p": 3, "P 3p": 2, "O 2p": 1, "N 2p": 1, "H 1s": 1, "the rest": 11}}, "structure": {"cell": {"a": 8.084, "b": 10.255, "c": 10.874, "alpha": 109.97, "beta": 93.15, "gamma": 106.82}, "sites": [["N", "2i", 0.1458, 0.3583, 0.4246], ["N", "2i", 0.2034, 0.5413, 0.6289], ["N", "2i", 0.2288, 0.151, 0.3447], ["H", "2i", 0.0585, 0.6631, 0.3317], ["H", "2i", 0.1005, 0.5365, 0.1904], ["H", "2i", 0.0548, 0.4047, 0.4083], ["H", "2i", 0.132, 0.7204, 0.0781], ["H", "2i", 0.18, 0.3015, 0.9578], ["H", "2i", 0.1681, 0.8385, 0.5862], ["H", "2i", 0.1617, 0.4688, 0.9549], ["H", "2i", 0.2663, 0.7081, 0.2821], ["H", "2i", 0.2112, 0.3463, 0.8144], ["H", "2i", 0.224, 0.0813, 0.7849], ["H", "2i", 0.2595, 0.7115, 0.8094], ["H", "2i", 0.3235, 0.9274, 0.5072], ["H", "2i", 0.3455, 0.7752, 0.5418], ["H", "2i", 0.3755, 0.5257, 0.2624], ["H", "2i", 0.4062, 0.9224, 0.7831], ["H", "2i", 0.3684, 0.1693, 0.6991], ["H", "2i", 0.4352, 0.312, 0.518], ["H", "2i", 0.4432, 0.1883, 0.8635], ["H", "2i", 0.4631, 0.3182, 0.1139], ["Pd", "1a", 0, 0, 0], ["C", "2i", 0.0575, 0.7205, 0.1594], ["C", "2i", 0.126, 0.6534, 0.2464], ["C", "2i", 0.1454, 0.2345, 0.3228], ["C", "2i", 0.1361, 0.3528, 0.8953], ["C", "2i", 0.2529, 0.4323, 0.5489], ["C", "2i", 0.3067, 0.8732, 0.5784], ["C", "2i", 0.3048, 0.6255, 0.7471], ["C", "2i", 0.3595, 0.1128, 0.7688], ["C", "2i", 0.4024, 0.4022, 0.5853], ["C", "2i", 0.4123, 0.9776, 0.7126], ["C", "2i", 0.4578, 0.6073, 0.7908], ["C", "2i", 0.4942, 0.5074, 0.2923], ["P", "2i", 0.2471, 1.0033, 0.2406], ["O", "2i", 0.0823, 0.8751, 0.2401], ["O", "2i", 0.4035, 0.9723, 0.3041], ["S", "2i", 0.0225, 0.2124, 0.1763], ["S", "2i", 0.2826, 0.997, 0.0577]], "relaxed_in": "r²SCAN+rVV10", "starting_structure": "a measured one from the Crystallography Open Database"}, "ground_state": {"method": "r²SCAN+rVV10", "program": "our DFT code", "energy_above_hull_meV_per_atom": 162, "magnetic_order": "none"}, "notes_on_the_results": {"notes": ["What a shell has below the lowest energy that is counted, as in the 2s bands of N, O and F, is left out, so its count can be short. That limit may run through a band here, so the marks and centres of N 2p and P 3p may depend on it.", "The remaining notes are on the crystal's structure and ground state.", "Its cell's c ends 7% shorter than in the measured structure from which it began. The calculation leaves out thermal and zero-point expansion."]}, "run_times": {"this_property": ["Our DFT code, r²SCAN+rVV10 single point with density of states (79 atoms, 36 k-points, 288-point k-mesh for the density of states): 4.6 min on 16 vCPUs (Intel Xeon)."]}}